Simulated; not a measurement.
{"formula": "Sc2Ag3In3", "space_group": "Pmmm", "property": "electric field gradients and quadrupole couplings", "method": {"name": "r²SCAN", "program": "dft", "known_error": "In our tests on 74 crystals, 83 quadrupole couplings of various elements lay typically 10% from the measured ones, and within 25% four times in five, though small ones can be far off."}, "notes": ["The gradients are for atoms at rest. Vzz is the tensor's principal value of largest size. A coupling is the size of eQVzz/h, for the isotope's tabulated quadrupole moment Q (Stone, IAEA, INDC(NDS)-0833, 2021). A site's number counts its element's sites in the structure's order.", "Spin–orbit coupling is left out, which can move the gradients at and beside In. In our tests it moved some heavy elements' by next to nothing, and Bi's in Bi₂Se₃ by over half."], "caution": "Some of these results are doubtful; see the notes after them.", "values": {"sites": {"Sc": {"Vzz_1e21_V_per_m2": 0.25, "asymmetry": 0.31, "isotope": "45Sc", "quadrupole_coupling_size_MHz": 1.33, "highest_NQR_line_MHz": 0.282}, "Ag1": {"Vzz_1e21_V_per_m2": 1.82, "asymmetry": 0.53}, "Ag2": {"Vzz_1e21_V_per_m2": 0.52, "asymmetry": 0.52}, "In1": {"Vzz_1e21_V_per_m2": 11.4, "asymmetry": 0.13, "Vzz_axis": "along b", "isotope": "115In", "quadrupole_coupling_size_MHz": 213, "highest_NQR_line_MHz": 35.4}, "In2": {"Vzz_1e21_V_per_m2": 13.0, "asymmetry": 0.01, "Vzz_axis": "along a", "isotope": "115In", "quadrupole_coupling_size_MHz": 242, "highest_NQR_line_MHz": 40.4}, "In3": {"Vzz_1e21_V_per_m2": 10.8, "asymmetry": 0.06, "Vzz_axis": "along a", "isotope": "115In", "quadrupole_coupling_size_MHz": 201, "highest_NQR_line_MHz": 33.5}}}, "structure": {"cell": {"a": 4.291, "b": 4.41, "c": 8.651}, "sites": [["Sc", "2q", 0, 0, 0.247], ["Ag", "1b", 0.5, 0, 0], ["Ag", "2t", 0.5, 0.5, 0.2453], ["In", "1d", 0.5, 0, 0.5], ["In", "1e", 0, 0.5, 0], ["In", "1g", 0, 0.5, 0.5]], "relaxed_in": "r²SCAN", "starting_structure": "a calculated one from the Alexandria database"}, "ground_state": {"method": "r²SCAN", "program": "dft", "energy_above_hull_meV_per_atom": 89, "magnetic_order": "none"}, "notes_on_the_results": {"notes": ["By Löwdin's projections, In1's p orbital along the axis of Vzz holds 0.68 electrons, and the two across it 0.92 each on average; In2's p orbital along the axis of Vzz holds 0.76 electrons, and the two across it 0.98 each on average; In3's p orbital along the axis of Vzz holds 0.67 electrons, and the two across it 0.87 each on average. These counts move charge from anions to cations, so they compare only between sites with like neighbours, and to about 0.03 electron. In our tests such counts followed large changes of a gradient, but not always those of about 10%.", "At Sc, Ag1 and Ag2, a coarser mesh of k-points may change the gradient by up to a quarter, or by 0.04 × 10²¹ V/m² where it is small."]}, "run_times": {"this_property": ["r²SCAN single point with electric field gradients, 2 runs (8 atoms): 20 s (1,188 k-points) and 27 s (2,352 k-points) on 16 vCPUs (Intel Xeon).", "r²SCAN single point (8 atoms, 512 k-points): 58 s on 4 vCPUs (Intel Xeon).", "Together these used 16 vCPU-minutes."]}}